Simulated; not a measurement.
{"formula": "Cs2TlI5", "space_group": "I4mm", "property": "relaxed structure and formation energy", "method": {"name": "r²SCAN+rVV10", "program": "dft"}, "notes": ["A learned potential took the relaxation's first steps, and DFT finished it. No distortion of lower symmetry was looked for, except any that an order of spins or orbitals brings, so the crystal may be unstable against one.", "The values with spin–orbit coupling rest on a further run, with no atom moved. All the others leave it out.", "The hull is built from a list of measured and predicted phases of these elements, in the same method. Most of those were relaxed by a learned potential and then loosely by DFT, which in a few left the potential's cell as it was.", "Without spin–orbit coupling, which lowers free atoms of Tl, Pb, Bi and Po, the cohesive energy is too high.", "A label such as I1 counts that element's sites, in the structure's order.", "The formation energy is relative to bcc Cs, hcp Tl and solid I₂.", "Our list of phases has no other structure of this formula, so none was compared."], "caution": "Some of these results are doubtful; see the notes after them.", "values": {"formation_energy_eV_per_atom": -1.054, "energy_above_hull_meV_per_atom": 54, "cohesive_energy_eV_per_atom": 2.45, "band_gap_eV": 0.72, "gap_is_direct": false, "least_direct_gap_eV": 0.95, "density_g_per_cm3": 4.56, "volume_Å3_per_atom": 50.24, "magnetic_order": "none", "formation_energy_with_spin_orbit_eV_per_atom": -1.045, "band_gap_with_spin_orbit_eV": 0.67, "least_direct_gap_with_spin_orbit_eV": 0.72, "dimensions_of_bonding": 3, "is_polar": true, "nearest_neighbours_Å": {"Tl–I": 2.83, "Cs–I": 4.03}, "neighbours": {"Cs": "10 I (4 at 4.03, 4 at 4.09 and 2 at 4.42 Å)", "Tl": "5 I (1 at 2.83 and 4 at 2.95 Å) [TlI₅ square pyramid]", "I1": "1 Tl at 2.83 Å and 4 Cs at 4.42 Å", "I2": "1 Tl at 2.95 Å and 4 Cs (2 at 4.03 and 2 at 4.09 Å)"}, "lowest_mixture_of_other_formulas": [{"formula": "CsI3", "space_group": "Pnma", "share_of_atoms": 0.5, "formation_energy_eV_per_atom": -0.954, "structure_is_from": "the Materials Project"}, {"formula": "CsI", "space_group": "Pm-3m", "share_of_atoms": 0.25, "formation_energy_eV_per_atom": -1.802, "structure_is_from": "the Materials Project"}, {"formula": "TlI", "space_group": "Cmcm", "share_of_atoms": 0.25, "formation_energy_eV_per_atom": -0.724, "structure_is_from": "the Materials Project"}], "energy_above_that_mixture_meV_per_atom": 54}, "structure": {"cell": {"a": 8.732, "c": 10.544}, "sites": [["Cs", "4b", 0, 0.5, 0], ["Tl", "2a", 0, 0, 0.2011], ["I", "2a", 0, 0, 0.9331], ["I", "8c", 0.2343, 0.2343, 0.2544]], "relaxed_in": "r²SCAN+rVV10", "before_relaxation": {"source": "a calculated one from the Alexandria database", "space_group": "I4mm", "cell": {"a": 9.042, "c": 10.632}, "sites": [["Cs", "4b", 0, 0.5, 0], ["Tl", "2a", 0, 0, 0.1979], ["I", "2a", 0, 0, 0.9267], ["I", "8c", 0.229, 0.229, 0.257]]}}, "notes_on_the_results": {"notes": ["The relaxed crystal is itself among the listed phases, one from Alexandria.", "No moments survive from a start with parallel spins.", "The band gap is indirect, from a point near k = (0.33, 0, 0.05) to Γ. At their nearest, the two edges' k-points lie 0.24 Å⁻¹ apart. The least direct gap lies at Γ. Here k is in the reciprocal axes of the conventional cell.", "At its size, the gap in r²SCAN+rVV10 is typically 20 to 40% too narrow, by our tests, and can be under half the real one."], "on_the_method": {"known_error": "On compounds with a large volume per atom in our tests, it missed measured formation enthalpies by 0.06 eV per atom and volumes by 1.7% on average. Its competing phases and elements may have used any of our builds. Put on one zero, their energies agreed within 0.13 meV per atom in nine of ten, but about one magnetic run in fifty ended in another state."}}, "run_times": {"relaxation_and_ground_state": ["The learned potential PET-MAD, first guess at the structure, which DFT may not use (8 atoms): 10 s on 4 vCPUs (AMD EPYC).", "r²SCAN+rVV10 single point, 2 runs (8 atoms, 3×3×3 k-mesh): 16 s and 37 s (spin-polarised) on 4 vCPUs (Intel Xeon).", "r²SCAN+rVV10 relaxation, 2 runs (8 atoms): 10 s (5×5×5 k-mesh, 2 steps) and 16 s (75 k-points, 6 steps) on 16 vCPUs.", "r²SCAN+rVV10 single point with band energies (8 atoms, 75 k-points, bands at 60 k-points): 14 s on 16 vCPUs (Intel Xeon).", "r²SCAN+rVV10 single point with band energies (8 atoms, 75 k-points, bands at 16 k-points): 19 s on 4 vCPUs (Intel Xeon).", "r²SCAN+rVV10+SOC single point with band energies (8 atoms, 3×3×3 k-mesh, bands at 10 k-points): 15 s on 16 vCPUs (AMD EPYC).", "Together these used 20 vCPU-minutes."]}}